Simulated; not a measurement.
{"formula": "BaCuF6", "space_group": "R-3m", "property": "magnetic ground state among collinear orders", "method": {"name": "r²SCAN", "program": "dft", "known_error": "On oxides and halides that come out as metals without a U in our tests, it told rightly whether a magnet has a net moment or is an antiferromagnet in 25 of 44, and gave moments to 32 of 38 that have no magnetic order. Its competing phases and elements may have used one too. Put on one zero, their energies agreed within 0.13 meV per atom in nine of ten, but about one magnetic run in fifty ended in another state."}, "notes": ["The moments are spins alone, and a site's is that within a sphere whose radius is about 0.4 of its atom's shortest bond.", "The polarisation is averaged over about 0.1 eV.", "Without a U, r²SCAN can turn an insulating oxide or halide with moments into a metal.", "r²SCAN can give a metal moments that are too large, or that the real one lacks, and can choose the wrong order."], "caution": "Some of these results are doubtful; see the notes after them.", "structure": {"cell": {"a": 7.373, "c": 6.968}, "sites": [["Ba", "3a", 0, 0, 0], ["Cu", "3b", 0, 0, 0.5], ["F", "18h", 0.114, 0.886, 0.6572]], "relaxed_in": "r²SCAN", "starting_structure": "a calculated one, made by putting other elements into a structure from the Materials Project or the Crystallography Open Database and relaxing it with the learned potential PET-OMat"}, "values": {"magnetic_order": "ferromagnetic", "kind_of_order_is_decided_in_this_method": false, "net_moment_μB_per_formula_unit": 1.0, "magnetisation_T": 0.11, "site_moments_μB": {"Cu": 0.65, "F": 0.05}, "spin_polarisation_at_fermi_level_percent": 100, "whole_band_gap_of_the_insulating_spin_eV": 1.48, "list_of_orders": [{"order": "parallel spins", "energy_meV_per_magnetic_atom": 0}, {"order": "spins opposed in all of the Cu–Cu pairs at 4.85 Å and none at 6.30 Å", "energy_meV_per_magnetic_atom": 2.4}, {"order": "spins opposed in 1/3 of the Cu–Cu pairs at 4.85 Å and 1/3 at 6.30 Å", "energy_meV_per_magnetic_atom": 16.4}, {"order": "spins opposed in 2/3 of the Cu–Cu pairs at 4.85 Å and 2/3 at 6.30 Å", "energy_meV_per_magnetic_atom": 42}]}, "ground_state": {"method": "r²SCAN", "program": "dft", "energy_above_hull_meV_per_atom": 11}, "notes_on_the_results": {"notes": ["By their coarse meshes of k-points, the list's energies can be several meV off.", "The magnetic order is undecided, since the lowest states are too close to rank with confidence. One of them has opposed spins and no net moment, and the values are for another.", "This is the lowest state found from nine collinear starts. The list's distances and energies, per Cu, are from rougher runs with fewer k-points, on the structure relaxed from parallel spins. With the full k-points, and relaxed only where that promised a gain, the best other state lies 3.5 meV per Cu higher. The list leaves out further states, from +43 up.", "The Cu ions lie on a symmetry axis and, by a rough count from the net moment, may have their d level partly filled. Uniform strains that split it led to no clearly lower state, but no run started from a Jahn–Teller distortion that alternates from ion to ion. So r²SCAN could have missed a gap that needs such a distortion, or an order of the orbitals or charges.", "It is a half-metal, with its gap in the minority spin."]}}